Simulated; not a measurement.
{"formula": "ZnSnN2", "space_group": "I-42d", "property": "surface energy and band edges", "of": {"face": "(1 0 1)", "terminations": ["N, with Zn at 0.53 Å, N at 1.05 Å and Sn at 1.59 Å beneath it as cut", "Zn, with N at 0.52 Å and Sn at 1.06 Å beneath it as cut"]}, "method": {"name": "r²SCAN on a slab", "program": "dft"}, "notes": ["The cut breaks 11.8 Zn–N (2.05 Å) and 3.9 Sn–N (2.07 Å) bonds per nm², for the two new faces together.", "The slab's two sides differ, so its energy and stress are their means, and any pair of numbers is in the order of the terminations.", "The slab is bare and stoichiometric. A learned potential (PET-OMat) chose its cut.", "The values leave out spin–orbit coupling."], "caution": "Some of these results are doubtful; see the notes after them.", "structure": {"cell": {"a": 4.745, "c": 9.575}, "sites": [["Zn", "4a", 0, 0, 0], ["Sn", "4b", 0, 0, 0.5], ["N", "8d", 0.2468, 0.25, 0.125]], "relaxed_in": "r²SCAN", "starting_structure": "a calculated one from the Open Quantum Materials Database", "slab": {"atoms": 40, "thickness_A": 21.3, "surface_cell": {"a": 4.75, "b": 5.85, "gamma": 113.9}}}, "values": {"mean_surface_energy_J_per_m2": null, "ionisation_energy_eV": null, "electron_affinity_eV": null}, "ground_state": {"method": "r²SCAN", "program": "dft", "energy_above_hull_meV_per_atom": 8, "magnetic_order": "none"}, "notes_on_the_results": {"notes": ["As cut, the slab has an electric field inside, from a polar cut or from charge that passes between its sides, and it wasn't relaxed. Another termination of this face needn't have one. Such a field tilts a slab's levels, and makes its energy depend on its thickness. So its figures are unreliable, and none is given as a value.", "The remaining notes are on the crystal's structure and ground state.", "The crystal lies 8 meV per atom above another structure of this formula, one from the Materials Project in space group Pna2_1.", "In r²SCAN, a gap as narrow as this crystal's is often half the real one, or less."], "on_the_method": {"known_error": "None applies, since it gives no value."}}, "run_times": {"this_property": ["The learned potential PET-OMat, first guess at the structure, which DFT may not use (8 atoms): 6 s on 4 vCPUs (AMD EPYC).", "The learned potential PET-OMat, screening and relaxations of candidate slabs, 4 runs (at most 128 atoms): from 34 s (1 face) to 6.4 min (13 faces) on 16 vCPUs, summing to 9.2 min.", "r²SCAN relaxation in a fixed cell, 11 runs (cell with vacuum): from 19 s (24 atoms, 25 k-points, 5 steps) to 4.0 min (80 atoms, 35 k-points, 5 steps) on 16 vCPUs (AMD EPYC), summing to 15 min.", "r²SCAN single point, 20 runs: from 25 s (48 atoms, 12 k-points, cell with vacuum) to 6.2 min (80 atoms, 70 k-points, cell with vacuum) on 16 vCPUs (AMD EPYC), summing to 37 min.", "r²SCAN single point, 10 runs: from 13 s (8 atoms, 288 k-points) to 1.8 min (8 atoms, 2,160 k-points) on 4 vCPUs (AMD EPYC), summing to 7.5 min.", "r²SCAN single point with band energies, 2 runs (cell with vacuum): 3.1 min (48 atoms, 25 k-points, bands at 38 k-points) and 4.9 min (80 atoms, 72 k-points, bands at 18 k-points) on 16 vCPUs.", "r²SCAN single point with band energies, 2 runs (8 atoms, bands at 1 k-point): 7 s (147 k-points) and 7 s (6×6×6 k-mesh) on 4 vCPUs (AMD EPYC).", "HSE06 single point (8 atoms, 147 k-points): 16 s on 16 vCPUs (AMD EPYC).", "HSE06 single point, 4 runs (cell with vacuum): from 4.3 min (32 atoms, 9 k-points) to 70 min (48 atoms, 10 k-points) on 16 vCPUs (AMD EPYC), summing to 2.3 h.", "Together these used 56 vCPU-hours.", "These runs were for 6 cuts of its faces together."]}}